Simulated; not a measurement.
{"formula": "Ag2AuIn", "space_group": "I4/mmm", "property": "Mössbauer parameters", "of": {"nucleus": "197Au"}, "method": {"name": "r²SCAN", "program": "dft", "known_error": "Those of linear gold(I) were 11 to 38% too small, and those of square-planar gold(III) up to 1.9 mm/s off, most of all where the measured one is near zero."}, "notes": ["Spin–orbit coupling is left out, which can move the gradients at and beside Au and In. In our tests it moved some heavy elements' by next to nothing, and Bi's in Bi₂Se₃ by over half."], "structure": {"cell": {"a": 4.088, "c": 8.792}, "sites": [["Ag", "4d", 0, 0.5, 0.25], ["Au", "2a", 0, 0, 0], ["In", "2b", 0, 0, 0.5]], "relaxed_in": "r²SCAN", "starting_structure": "a calculated one from the Alexandria database"}, "values": {"sites": {"Au": {"isomer_shift_mm_per_s": null, "quadrupole_splitting_mm_per_s": -1.09, "Vzz_1e21_V_per_m2": -10.3, "asymmetry": 0.02, "Vzz_axis": "along c"}}}, "ground_state": {"method": "r²SCAN", "program": "dft", "energy_above_hull_meV_per_atom": 27, "magnetic_order": "none"}, "notes_on_the_results": {"notes": ["The parameters are for atoms at rest. Velocities are for the γ ray of 77.3 keV. The splitting has the sign of eQVzz, for the ground level's tabulated quadrupole moment Q of +547 mb (Stone, IAEA, INDC(NDS)-0833, 2021).", "At Au the isomer shift comes out as +1.91 mm/s.", "By Löwdin's projections in the DFT code, Au's d orbitals hold 9.72 electrons, and dxy + dx²−y² − (dxz + dyz)/2 − dz² is −0.06, with z along the axis of Vzz. These counts move charge from anions to cations, so they compare only between sites with like neighbours, and to about 0.03 electron. A positive imbalance makes Vzz more positive, but uneven p orbitals, which aren't counted, often outweigh it.", "The isomer shift is against a source in Pt, from the density at the nucleus by a straight line that is fitted to the measured shifts of 12 sites. It misses those by nearly a fifth of their range, so the shift isn't given as a value.", "The remaining notes are on the crystal's structure and ground state.", "The crystal's relaxation began in space group Immm with 4 atoms in the primitive cell, and ended within 0.03 Å of the higher symmetry of space group I4/mmm."]}, "run_times": {"this_property": ["r²SCAN single point with electric field gradients (4 atoms, 16,000 k-points): 43 s on 16 vCPUs (Intel Xeon).", "r²SCAN single point with electric field gradients on a coarser k-mesh as a check (4 atoms, 5,488 k-points): 20 s on 4 vCPUs (Intel Xeon).", "r²SCAN single point (4 atoms, 3,072 k-points): 49 s on 16 vCPUs (AMD EPYC).", "Together these used 26 vCPU-minutes."]}}